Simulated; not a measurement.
{"property": "local vibrational modes of a defect", "host": "bulk hexagonal BN", "formula": "BN", "defect": "C on a site of B paired with N on a site of B", "symbol": "C_B–N_B", "charge": "0", "space_group_of_the_host": "P6_3/mmc", "series": ["Local modes of C on a site of B paired with another defect, in bulk hexagonal BN", "Local modes of C_B–N_B in bulk hexagonal BN, by charge", "Local modes of C_B–N_B(0) across hosts"], "method": "Every value is calculated by DFT, and not measured, in the plane-wave PAW program VASP 6.6.1, and is in the meta-GGA r²SCAN unless it's under another method's name. The cell has 96 sites, on the measured lattice (Wyckoff, Crystal Structures, volume 1, 1963), with one mean-value k-point, a cutoff of 500 eV and the PAW files B_GW, C_GW_new and N_GW_new. Each run began with a rough one in PBEsol. The form and spin that it starts from were the lowest at this charge in HSE06, in a search of many sites, shapes and spins in our DFT code, on an earlier build, in which this charge is stable for some Fermi levels. That leaves out states whose carrier spreads into the host's bands. Such a search misses a lower form in about 4% of cases. r²SCAN relaxed that start, and moved each light atom (C#2 and N#1) by ±0.02 Å along three axes. The other force constants began as the perfect supercell's in r²SCAN, with guessed springs for new bonds. Those that a local mode needs were then calculated, by further moves along it, until at least 95% of it lay along calculated moves. That analysis is by our own code. To compare methods, the screened hybrid HSE06 and the GGAs PBEsol and RPBE were each set to relax the defect in that cell, and to move it there along the highest of those modes, up to three (only the highest of a degenerate set), allowing for a small change in their shape. All keep that one lattice. Each method's own would change its values. There is no dispersion term, spin–orbit coupling, temperature or zero-point expansion of the lattice.", "lab_check": "For modes of heavier atoms, r²SCAN passed a check against 45 measured lines in semiconductors, with none in an oxide. It found no mode for one. Its harmonic values of the rest were 2.0% off on average and 9% at worst, and its changes between defects in one host were 8% off, with the right sign in 269 of the 270 that were over 3%. HSE06 was about 2% off, and PBEsol and RPBE 3 to 4% too low. Over both H and heavier atoms, 45 isotope shifts were 4.6% off. Most of the measured lines were read in abstracts, reviews and tables, and no mode in a gap of the host's bands was among them.", "known_error": "In 95 defects in oxides, nitrides and other crystals with wide gaps, a cell of about twice this size changed local modes by 0.5% on average and 2.6% at most, but for one that relaxed otherwise. A 2×2×2 k-mesh changed those of about 120 defects by 0.2% on average and 3% at most. Harder PAW files at 950 eV changed 115 defects' modes by 0.5% on average and 7% at most. Moving every atom changed three defects' by at most 0.2%. A mode near a band's edge can count as local in one cell and not in another, and one can be missed if it's weakly localised, above all in a gap, or if it lies mostly on a displaced neighbour. Under 1,000 cm⁻¹ HSE06's values, which come from its forces, are now and then rough. ", "definitions": "A local mode here lies outside the perfect crystal's phonon bands (over 1% above their top, or in a gap and 2.5% clear of them), and has at least 30% of its kinetic energy on the light atoms and their neighbours. The defect's other atoms may have modes of their own, which are given apart, and only where they were calculated and lie over 2% above the bands. The point group is that of the atoms within about 3 Å of the defect, to 0.05 Å. Modes that it makes degenerate are given as one, at their mean, since the cell's shape and its k-points can split them, and can lower the point group too. Wavenumbers are harmonic unless they're called anharmonic, and are for each element's commonest isotope. Whether a mode shows in infrared absorption or Raman scattering isn't calculated. A light atom's force constants and own wavenumbers are with every other atom held, along its three principal axes, and aren't lines of a spectrum. Its quartiles are those of the wavenumbers among which its kinetic energy along that axis is shared once all atoms move. Inside the host's bands these are rough, since they rest mostly on the perfect crystal's force constants, and are no sharp lines. A small v is a vacancy.", "structure_in_r²SCAN": {"shape": "One N lies 0.71 Å from a 3-fold site of B, with 2 N at 1.41 to 1.42 Å. One C lies on a 3-fold site of B, with 3 N at 1.28 to 1.42 Å. Those two atoms are 2.89 Å apart.", "point_group": "C1", "atoms_Å": {"N#1": "0.000 0.000 0.000", "C#2": "-1.217 2.464 -0.886", "N#3": "-0.113 1.874 -1.165", "N#4": "-1.281 3.854 -0.705", "N#5": "1.177 -0.575 -0.528", "N#6": "-1.198 -0.566 -0.511", "N#7": "-2.423 1.720 -0.753"}, "largest_force_left_eV/Å": 0.006}, "electrons_in_r²SCAN": {"net_spin_μB": 1, "moments_in_the_atoms'_spheres_μB": {"N#1": 0.55, "N#3": 0.06}, "least_gap_within_one_spin_at_the_k_point_eV": 2.68, "energies_of_other_net_spins_above_it_unrelaxed_eV": {"3 μB": 3.24}}, "top_of_the_host's_phonon_bands_in_r²SCAN": "1541 cm⁻¹, from the force constants of a perfect cell of 168 sites. Those lack the long-range field of the longest longitudinal optical waves, which may lie higher, or in a gap. Without that field a gap among the optical bands can also close, and a mode in it then isn't listed.", "local_modes": [{"r²SCAN_wavenumber_cm⁻¹": 1609, "degeneracy": 1, "lies": "4% above the host's phonon bands, but so near them that the longest longitudinal optical waves, which the cell lacks, may reach it", "motion": "It mainly stretches N#3–C#2.", "shares_of_its_kinetic_energy": {"C#2": 0.48, "N#3": 0.33}, "moves_for_a_longest_of_1": {"C#2": "-0.87 0.45 0.18", "N#3": "0.73 -0.23 -0.11", "N#4": "0.18 -0.01 -0.01", "N#5": "-0.01 0.05 0.00", "N#6": "0.05 -0.04 0.01", "N#7": "0.05 -0.12 0.00"}, "changes_of_bonds_with_those_moves": {"C#2–N#3": 1.75, "C#2–N#4": -0.53, "C#2–N#7": -0.5}, "direction_of_C#2's_move": "80° from the c axis", "isotopes_in_r²SCAN": [{"change": "¹³C in place of ¹²C at C#2", "wavenumber_cm⁻¹": 1580, "shift_cm⁻¹": -28.8}, {"change": "¹⁵N in place of ¹⁴N at N#3", "wavenumber_cm⁻¹": 1592, "shift_cm⁻¹": -17.1}], "by_method_cm⁻¹": {"r²SCAN": 1609, "HSE06": 1651, "PBEsol": 1571, "RPBE": 1573}, "methods'_range_as_%_of_their_mean": 5.0}], "light_atoms_in_r²SCAN": [{"atom": "C#2", "neighbours_Å": {"N#3": 1.282, "N#4": 1.403, "N#7": 1.423}, "principal_axes": [{"axis": "-0.88 0.45 0.17", "force_constant_eV/Å²": 74.1, "own_wavenumber_cm⁻¹": 1296, "quartiles_cm⁻¹": [680, 1460, 1610]}, {"axis": "0.46 0.89 0.04", "force_constant_eV/Å²": 49.9, "own_wavenumber_cm⁻¹": 1063, "quartiles_cm⁻¹": [660, 1180, 1200]}, {"axis": "0.13 -0.11 0.98", "force_constant_eV/Å²": 20.2, "own_wavenumber_cm⁻¹": 676, "quartiles_cm⁻¹": [650, 730, 790]}]}, {"atom": "N#1", "neighbours_Å": {"N#5": 1.413, "N#6": 1.42}, "angle_between_them_°": 114, "principal_axes": [{"axis": "0.28 -0.77 -0.57", "force_constant_eV/Å²": 31.8, "own_wavenumber_cm⁻¹": 786, "quartiles_cm⁻¹": [520, 850, 970]}, {"axis": "-0.96 -0.23 -0.17", "force_constant_eV/Å²": 30.2, "own_wavenumber_cm⁻¹": 766, "quartiles_cm⁻¹": [510, 740, 950]}, {"axis": "0.00 -0.60 0.80", "force_constant_eV/Å²": 10.4, "own_wavenumber_cm⁻¹": 449, "quartiles_cm⁻¹": [320, 470, 470]}]}], "bonds_by_method_Å": {"C#2–N#3": {"r²SCAN": 1.282, "HSE06": 1.277, "PBEsol": 1.293, "RPBE": 1.294}, "mean from N#1 to N#5 and N#6": {"r²SCAN": 1.416, "HSE06": 1.403, "PBEsol": 1.406, "RPBE": 1.418}}, "host_crystal": {"primitive_cell_Å": ["2.5040 0.0000 0.0000", "-1.2520 2.1685 0.0000", "0.0000 0.0000 6.6610"], "supercell_matrices": {"96 sites": [[3, 0, 1], [-3, 0, 1], [-2, -4, -1]]}}, "run_times": ["r²SCAN relaxation, force constants and local modes, in VASP, in the small cell (96 atoms): 3,123 s on 16 vCPUs (AMD EPYC).", "HSE06 relaxation and displacements, in VASP, in the small cell (96 atoms): 2,369 s on 32 vCPUs (Intel Xeon).", "PBEsol relaxation and displacements, in VASP, in the small cell (96 atoms): 966 s on 16 vCPUs (AMD EPYC).", "RPBE relaxation and displacements, in VASP, in the small cell (96 atoms): 699 s on 16 vCPUs (AMD EPYC).", "r²SCAN single point at another spin, in VASP, in the small cell (96 atoms): 89 s on 16 vCPUs (Intel Xeon)."]}